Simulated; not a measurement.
{"formula": "SrBi2Nb2O9", "space_group": "Cmc2_1", "property": "relaxed structure and ground state", "method": {"name": "BLYP", "program": "dft", "in_general": "The crystal is relaxed with density functional theory in a plane-wave PAW code, using BLYP, a GGA functional, with spin. DFT starts from a learned potential's guess (PET-MAD or PET-OMat) where that lies near the starting structure, and from the starting structure too where the guess goes far. A few collinear magnetic orders are tried wherever a moment survives, and the relaxation keeps the starting symmetry unless such an order lowers it. All this is at 0 K, for perfectly ordered crystals, without zero-point energy, spin–orbit coupling, a Hubbard U or long-range dispersion forces.", "caveats": ["Spin–orbit coupling, which is left out, may narrow this gap. In our tests on 266 insulators with bismuth, pooled over methods from PBE and r²SCAN to hybrids and G₀W₀, it took 0.45 eV off the gap in the median, and up to 1.7."]}, "values": {"volume_Å3_per_atom": 15.18, "density_g_per_cm3": 6.53, "formation_energy_eV_per_atom": -2.387, "band_gap_eV": 2.8, "least_direct_gap_eV": 2.8, "magnetic_order": "none"}, "structure": {"cell": {"a": 25.784, "b": 5.703, "c": 5.783}, "sites": [["Sr", "4a", 0, 0.2496, 0], ["Bi", "8b", 0.2003, 0.2152, 0.1062], ["Nb", "8b", 0.0809, 0.2516, 0.496], ["O", "4a", 0, 0.3032, 0.4474], ["O", "8b", 0.0648, 0.0229, 0.7264], ["O", "8b", 0.0836, 0.4801, 0.1904], ["O", "8b", 0.1523, 0.1775, 0.453], ["O", "8b", 0.2505, 0.4734, 0.2992]], "relaxed_in": "BLYP", "starting_structure": "a calculated one from the Materials Project", "before_relaxation": {"space_group": "Cmc2_1", "cell": {"a": 25.405, "b": 5.648, "c": 5.688}, "sites": [["Sr", "4a", 0, 0.2484, 0], ["Bi", "8b", 0.2003, 0.2138, 0.0822], ["Nb", "8b", 0.0827, 0.2513, 0.4919], ["O", "4a", 0, 0.3065, 0.4506], ["O", "8b", 0.0653, 0.0242, 0.7326], ["O", "8b", 0.0863, 0.471, 0.1856], ["O", "8b", 0.1551, 0.1689, 0.4544], ["O", "8b", 0.2493, 0.4784, 0.291]]}}, "notes_on_the_results": {"notes": ["Relaxed SrBi₂Nb₂O₉: space group Cmc2_1, 28 atoms in the primitive cell, 15.18 Å³ per atom, 6.53 g/cm³", "Neighbours: Sr has 12 O (8 at 2.57 to 2.75 and 4 at 3.17 to 3.21 Å) [distorted SrO₁₂ cuboctahedron]. Bi has 6 O at 2.18 to 2.83 Å. Nb has 6 O at 1.90 to 2.25 Å [NbO₆ octahedron, uneven bonds, angles 80 to 103°]. O1 has 2 Nb at 2.13 Å (158° apart) and 4 Sr (2 at 2.57 to 2.61 and 2 at 3.17 to 3.21 Å). O2 has 2 Nb at 1.91 and 2.25 Å (157° apart) and 2 Sr at 2.63 and 2.64 Å. O3 has 2 Nb at 1.90 and 2.20 Å (162° apart) and 2 Sr at 2.75 and 3.20 Å. O4 has 1 Nb at 1.90 Å and 2 Bi at 2.37 and 2.71 Å. O5 has 4 Bi (3 at 2.18 to 2.43 and 1 at 2.83 Å). The shortest Sr–Nb distance is 3.53 Å, Bi–Bi 3.79 Å and Bi–Nb 3.82 Å.", "Formation energy: −2.387 eV per atom, from fcc Sr (space group Fm-3m), rhombohedral Bi (space group R-3m), bcc Nb (space group Im-3m) and O₂ molecules.", "Magnetism: no moments survive from a start with parallel spins.", "Band gap (BLYP): 2.80 eV, direct, at the zone-boundary point k = (1, 0, 0). Spin–orbit coupling, which is left out, may narrow this gap. In our tests on 266 insulators with bismuth, pooled over methods from PBE and r²SCAN to hybrids and G₀W₀, it took 0.45 eV off the gap in the median, and up to 1.7. Here k is in the reciprocal axes of the conventional cell."]}, "run_times": {"this_calculation": ["The learned potential PET-MAD, first guess at the structure, which DFT may not use (28 atoms): 14 s on 4 vCPUs (AMD EPYC).", "BLYP single point, 2 runs (28 atoms): 25 s (36 k-points, spin-polarised) and 29 s (100 k-points) on 4 vCPUs (AMD EPYC).", "BLYP relaxation (28 atoms, 36 k-points, 9 steps): 20 s on 16 vCPUs (Intel Xeon).", "BLYP single point with band energies, 2 runs (28 atoms, 20 k-points): 16 s (bands at 37 k-points) and 23 s (bands at 74 k-points) on 16 vCPUs (Intel Xeon).", "BLYP single point with band energies (28 atoms, 20 k-points, bands at 19 k-points): 19 s on 4 vCPUs (AMD EPYC).", "Together these used 22 vCPU-minutes."]}}